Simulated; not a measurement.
{"formula": "Al2SnSe4", "space_group": "I4/m", "property": "refractive index and optical absorption", "method": {"name": "r²SCAN+rVV10 by independent particles, moved to HSE06's gap, without excitons, local fields, phonons or spin–orbit coupling", "program": "dft", "known_error": "In our tests on 54 crystals with direct gaps over 1.2 eV, it missed the refractive index measured below the gap by 3% on average, while Abbe numbers were about a quarter too high, and absorption near the edge was often only half the measured."}, "notes": ["The onsets share the error of HSE06's gap. In our tests on 150 semiconductors to which it gave 1 to 4 eV, HSE06 missed the measured gap by 0.3 eV on average, and was up to about 1 eV too narrow in ionic ones.", "Coordinates of k are in the reciprocal axes of the conventional cell."], "caution": "The crystal's structure or ground state is in some doubt; see the notes after the results.", "values": {"refractive_index_at_long_wavelengths": 2.77, "electronic_permittivity": 7.7, "refractive_index_at_589_nm": 2.89, "refractive_index_at_589_nm_by_polarisation": {"across c": 2.94, "along c": 2.9}, "birefringence_at_long_wavelengths": 0.278, "birefringence_at_589_nm": 0.046, "abbe_number": null, "onset_of_direct_absorption_at_1_per_μm_eV": 1.52, "onset_above_band_gap_eV": 0.3, "onset_of_direct_absorption_at_10_per_μm_eV": 1.88, "direct_absorption_at_589_nm_per_μm": 19, "efficiency_of_an_ideal_solar_cell_0.5_μm_thick_by_direct_absorption_percent": 23.3}, "structure": {"cell": {"a": 7.735, "c": 6.154}, "sites": [["Al", "4d", 0, 0.5, 0.25], ["Sn", "2a", 0, 0, 0], ["Se", "8h", 0.1808, 0.3454, 0]], "relaxed_in": "r²SCAN+rVV10", "starting_structure": "a calculated one from the Alexandria database"}, "ground_state": {"method": "r²SCAN+rVV10", "program": "dft", "energy_above_hull_meV_per_atom": 97, "magnetic_order": "none"}, "notes_on_the_results": {"notes": ["Every transition is moved up by 0.50 eV, which makes the least direct gap 1.51 eV, as in HSE06. The band gap in HSE06 is 1.22 eV, and without phonons nothing is absorbed between the two.", "The transition across r²SCAN+rVV10's least direct gap, at a point near k = (0.21, 0.04, 0), is weak: its Kane energy 2|p|²/m is 0.27 eV, as a mean over polarisations (0.00 across c and 0.81 along c). The first transition at that point whose mean Kane energy is 1 eV or more lies 2.24 eV higher.", "Some polarisation reaches 1 per μm at 1.51 eV, and at 1.69 eV all of them do, a spread of 0.18 eV. By axis, it is first reached at 1.69 eV across c and 1.51 eV along c.", "Up to 9 eV, the mean ε₂, smoothed by 0.1 eV, has 5 peaks, of which the lowest in energy and the most prominent are 4.6 at 2.1 eV, 14 at 4.1 eV, 8.6 at 6.8 eV and 7.7 at 8.6 eV.", "Light of 589 nm lies above the direct gap, so the index there is the real part of a complex one, which we haven't tested and which can change fast with the wavelength. The mean index doesn't rise from 656 nm to 486, where it is 3.45 and 2.74, so it has no Abbe number.", "Sunlight (AM1.5G) offers 39.1 mA/cm² above the band gap of 1.22 eV, of which a film 500 nm thick on a mirror, with no reflection at its front, absorbs 27.7 by direct transitions. With only the radiative loss of a perfect absorber with that gap, a film's efficiency would be 23.3%.", "The remaining notes are on the crystal's structure and ground state.", "Another structure of this formula, one built by analogy with a form of PbAl₂Se₄, in space group Cccm, lies 69 meV per atom below the crystal.", "At its size, the gap in r²SCAN+rVV10 is typically 20 to 40% too narrow, by our tests, and can be under half the real one."]}, "run_times": {"this_property": ["HSE06 single point with band energies (7 atoms, 5×5×5 k-mesh, bands at 8 k-points): 18 s on 16 vCPUs (AMD EPYC).", "r²SCAN+rVV10 single point with independent-particle optics (7 atoms, 192 k-points, 48-point k-mesh for the optics, 76 bands, k·p interpolation between the k-points): 81 s on 4 vCPUs (Intel Xeon).", "r²SCAN+rVV10 single point with independent-particle optics (7 atoms, 192 k-points, 1 k-point for the optics, 12 empty bands): 16 s on 4 vCPUs (AMD EPYC).", "Together these used 11 vCPU-minutes."]}}